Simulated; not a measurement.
{"formula": "YPSe2S2", "space_group": "P-1", "property": "refractive index and optical absorption", "method": {"name": "r²SCAN+rVV10 by independent particles, moved to HSE06's gap, without excitons, local fields, phonons or spin–orbit coupling", "program": "dft", "known_error": "In our tests on 54 crystals with direct gaps over 1.2 eV, it missed the refractive index measured below the gap by 3% on average, while Abbe numbers were about a quarter too high, and absorption near the edge was often only half the measured."}, "notes": ["Local fields would lower the index and the absorption most for light polarised perpendicular to its layers. In our tests on four layered semiconductors, that index less the one within the layers was 0.2 to 0.6 too high, so a large birefringence may be half the real one, and a small one many times too small or of the wrong sign.", "The onsets share the error of HSE06's gap. In our tests on 150 semiconductors to which it gave 1 to 4 eV, HSE06 missed the measured gap by 0.3 eV on average, and was up to about 1 eV too narrow in ionic ones.", "Coordinates of k are in the reciprocal axes of the conventional cell.", "The remaining notes are on the crystal's structure and ground state.", "The gap in r²SCAN+rVV10 is typically 20 to 30% too narrow, by our tests."], "caution": "The crystal's structure or ground state is in some doubt; see the notes after the results.", "structure": {"cell": {"a": 6.588, "b": 6.807, "c": 7.045, "alpha": 83.43, "beta": 87.92, "gamma": 81.14}, "sites": [["Y", "2i", 0.2125, 0.1965, 0.0688], ["P", "2i", 0.311, 0.7741, 0.7986], ["Se", "2i", 0.0827, 0.047, 0.7298], ["Se", "2i", 0.1228, 0.5377, 0.7613], ["S", "2i", 0.3917, 0.7741, 0.0797], ["S", "2i", 0.4368, 0.2481, 0.3703]], "relaxed_in": "r²SCAN+rVV10", "starting_structure": "a calculated one from the Open Quantum Materials Database"}, "values": {"refractive_index_at_long_wavelengths": 2.39, "electronic_permittivity": 5.72, "refractive_index_at_589_nm": 2.55, "refractive_index_at_589_nm_by_polarisation": {"nearly perpendicular to the ab plane": 2.39, "at 45° from a": 2.6, "at 35° from b": 2.64}, "birefringence_at_long_wavelengths": 0.193, "birefringence_at_589_nm": 0.254, "abbe_number": null, "onset_of_direct_absorption_at_1_per_μm_eV": 2.59, "onset_above_band_gap_eV": 0.13, "onset_of_direct_absorption_at_10_per_μm_eV": 3.28, "direct_absorption_at_589_nm_per_μm": 0, "efficiency_of_an_ideal_solar_cell_0.5_μm_thick_by_direct_absorption_percent": 9.8}, "ground_state": {"method": "r²SCAN+rVV10", "program": "dft", "energy_above_hull_meV_per_atom": 22, "magnetic_order": "none"}, "notes_on_the_results": {"notes": ["Every transition is moved up by 0.59 eV, which makes the least direct gap 2.51 eV, as in HSE06. The band gap in HSE06 is 2.46 eV, and without phonons nothing is absorbed between the two.", "The transition across r²SCAN+rVV10's least direct gap, at a point near k = (0.05, 0, 0.25), is weak: its Kane energy 2|p|²/m is 0.04 eV, as a mean over polarisations. The first transition at that point whose mean Kane energy is 1 eV or more lies 0.82 eV higher.", "Some polarisation reaches 1 per μm at 2.55 eV, and at 2.92 eV all of them do, a spread of 0.37 eV. The first polarisation lies at 34° from b and the last at 18° from c, 83° apart.", "Up to 10 eV, the mean ε₂, smoothed by 0.1 eV, has a peak of 8.1 at 6.7 eV.", "The mean index rises by 0.1829 from 656 to 486 nm, for an Abbe number of 8.5, which doesn't count, since the crystal absorbs at or near those wavelengths.", "Sunlight (AM1.5G) offers 6.8 mA/cm² above the band gap of 2.46 eV, of which a film 500 nm thick on a mirror, with no reflection at its front, absorbs 5.0 by direct transitions. With only the radiative loss of a perfect absorber with that gap, a film's efficiency would be 9.8%.", "The remaining notes are on the crystal's structure and ground state.", "Another structure of this formula, one from OQMD in space group P-1 too but with its atoms arranged differently, lies 17 meV per atom below the crystal."]}, "run_times": {"this_property": ["HSE06 single point with band energies (12 atoms, 36 k-points, bands at 6 k-points): 22 s on 16 vCPUs (AMD EPYC).", "r²SCAN+rVV10 single point with independent-particle optics (12 atoms, 60 k-points, 127 bands, k·p interpolation between the k-points): 22 s on 16 vCPUs (Intel Xeon).", "r²SCAN+rVV10 single point with independent-particle optics (12 atoms, 60 k-points, 1 k-point for the optics, 32 empty bands): 14 s on 16 vCPUs (Intel Xeon).", "Together these used 15 vCPU-minutes."]}}